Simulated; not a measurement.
{"formula": "Cu2CdGeTe2S2", "space_group": "C2", "property": "dielectric response", "method": {"name": "r²SCAN perturbation theory, at 0 K", "program": "dft"}, "notes": ["In our tests on crystals that have gaps under 1.5 eV and no Pb or Bi, the electronic permittivity was up to 40% off.", "Our six compounds of Cu had electronic permittivities 15 to 38% too high.", "The indices and the reflectance, at normal incidence, hold well below the gap and above the vibrations, and the polarisability is by Clausius and Mossotti's relation. A single permittivity is a mean over directions, and the single index and the reflectance follow from the mean electronic permittivity. The principal indices are listed lowest first, and the birefringence is their spread.", "Tensors have x along a and y in the plane of a and b, and a Born tensor is that of the atom at its site's listed position, with a row for each direction of the field.", "The listed frequencies are harmonic, at Γ and transverse, with each degenerate set given once. Stability away from Γ wasn't calculated.", "The static permittivity is for a cell that keeps its shape, so it leaves out any part from a piezoelectric strain.", "The values leave out spin–orbit coupling.", "The remaining notes are on the crystal's structure and ground state.", "r²SCAN puts Cu's and Ag's filled d levels too high, so such a compound's gap is typically 0.6 to 1.1 eV too narrow, and can close."], "caution": "Some of these results are doubtful; see the notes after them.", "structure": {"cell": {"a": 12.505, "b": 5.831, "c": 5.839, "beta": 116.08}, "sites": [["Cu", "4c", 0.2502, 0, 0.3031], ["Cd", "2a", 0, 0.479, 0], ["Ge", "2b", 0, 0.0397, 0.5], ["Te", "4c", 0.142, 0.7794, 0.8721], ["S", "4c", 0.1306, 0.2427, 0.3984]], "relaxed_in": "r²SCAN", "starting_structure": "a calculated one from the Open Quantum Materials Database"}, "values": {"static_permittivity": 14.1, "electronic_permittivity": 11.3, "ionic_permittivity": 2.78, "refractive_index": 3.36, "principal_refractive_indices": [3.245, 3.326, 3.512], "birefringence": 0.268, "reflectance_below_the_gap": 0.293, "electronic_polarisability_Å3_per_formula_unit": 35.4, "static_permittivity_tensor": [[14.3, 0, 0.5], [0, 14.3, 0], [0.5, 0, 13.6]], "electronic_permittivity_tensor": [[11.9, 0, 0.8], [0, 11.1, 0], [0.8, 0, 11.0]], "born_charges_e": [{"site": "Cu", "mean": 0.84, "tensor": [[0.65, 0.34, -0.08], [-0.08, 0.93, 0.32], [-0.14, -0.24, 0.94]]}, {"site": "Cd", "mean": 2.45, "tensor": [[2.27, 0, -0.33], [0, 2.7, 0], [-0.15, 0, 2.39]]}, {"site": "Ge", "mean": 2.64, "tensor": [[2.86, 0, 0.42], [0, 2.4, 0], [0.07, 0, 2.65]]}, {"site": "Te", "mean": -1.23, "tensor": [[-1.21, -0.61, 0.03], [-0.75, -1.15, 0.28], [0.25, 0.07, -1.32]]}, {"site": "S", "mean": -2.16, "tensor": [[-2.01, -0.64, 0.01], [-0.47, -2.33, 0.73], [-0.07, 0.57, -2.13]]}], "infrared_active_frequencies_cm-1": [53, 53, 73, 73, 91, 93, 121, 135, 143, 144, 151, 152, 173, 187, 229, 253, 265, 268, 274, 312, 333], "permittivity_that_each_adds": [0.11, 0.07, 0.11, 0.0, 0.12, 0.0, 0.08, 0.15, 0.37, 0.24, 0.05, 0.01, 0.06, 0.0, 0.06, 0.15, 0.25, 0.41, 0.01, 0.24, 0.27], "other_optical_frequencies_cm-1": [], "highest_polar_longitudinal_frequency_cm-1": 345}, "ground_state": {"method": "r²SCAN", "program": "dft", "energy_above_hull_meV_per_atom": 41, "magnetic_order": "none"}, "notes_on_the_results": {"notes": ["The k-mesh may be coarse for the vibrations. It wasn't refined further, since a small error in their forces would change the static permittivity by under 4%.", "The least direct gap is only 0.41 eV in r²SCAN, whose gaps are usually too narrow, so the electronic permittivity and the figures that follow from it may be too large. In our tests r²SCAN's ε∞ was 7% above measurement in GaAs, but 29% in Cu₂O, whose band edge has d states.", "Of the 2.78 that the ions add to the mean permittivity, 0.41 comes from the vibration at 268 cm⁻¹ (kinetic energy 80% S), 0.37 from that at 143 cm⁻¹ (37% Te, 36% Cd and 24% Cu) and 0.27 from that at 333 cm⁻¹ (73% S and 27% Ge). The lowest vibration that adds 0.1 or more is at 53 cm⁻¹ (34% Cd, 31% Te and 28% Cu), and adds 0.11. The polar vibrations' mean frequency, weighted by what each adds and taken over inverse squares, is 129 cm⁻¹.", "The lowest optical vibration's kinetic energy is 34% Cd, 31% Te and 28% Cu, and the highest one's 73% S and 27% Ge."], "on_the_method": {"known_error": "In our tests against measurements, in r²SCAN, electronic permittivities over 5, in transition metals' compounds, were typically 16% too high (12 crystals), and static ones under 20 in those compounds were 13% off (10, mostly measured at room temperature)."}}, "run_times": {"this_property": ["r²SCAN DFPT Γ-point phonons, permittivity and Born charges with their ground state (8 atoms, 200 k-points, further k-points of its own for the field's response): 2.8 min on 16 vCPUs (AMD EPYC)."]}}